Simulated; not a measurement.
{"formula": "NaYCd2O4", "space_group": "I4/mmm", "property": "band gap", "method": {"name": "HSE06, without phonons or spin–orbit coupling, but for the values that name the coupling", "program": "dft", "known_error": "In our tests on 31 oxides and halides of Zn, Cd, Ga, In, Ge, Sn or Sb, HSE06's gap was nearly always narrower than the measured one, by 0.55 eV on average."}, "notes": ["Coordinates of k are in the reciprocal axes of the conventional cell."], "values": {"band_gap_eV": 1.96, "gap_type": "indirect", "valence_top_at": "zone-boundary point k = (0.5, 0.5, 0)", "conduction_bottom_at": "Γ", "least_direct_gap_eV": 2.87, "least_direct_gap_at": "Γ", "band_gap_with_spin_orbit_eV": 1.96}, "structure": {"cell": {"a": 4.662, "c": 9.61}, "sites": [["Na", "2a", 0, 0, 0], ["Y", "2b", 0, 0, 0.5], ["Cd", "4d", 0, 0.5, 0.25], ["O", "4c", 0, 0.5, 0], ["O", "4e", 0, 0, 0.2639]], "relaxed_in": "r²SCAN", "starting_structure": "a calculated one from the Alexandria database"}, "ground_state": {"method": "r²SCAN", "program": "dft", "energy_above_hull_meV_per_atom": 18, "band_gap_eV": 1.16, "magnetic_order": "none"}, "notes_on_the_results": {"notes": ["Spin–orbit coupling doesn't change the gap in r²SCAN on this structure, and so is taken not to change HSE06's."]}, "run_times": {"this_property": ["HSE06 single point with band energies (8 atoms, 147 k-points, bands at 4 k-points): 13 s on 16 vCPUs (Intel Xeon).", "r²SCAN+SOC single point with band energies (8 atoms, 5×5×5 k-mesh, with a search for the band edges over many further k-points): 4 s on 16 vCPUs (Intel Xeon).", "Together these used 4.5 vCPU-minutes.", "Of these, the runs added for a study of the band edges with spin–orbit coupling (methods run: r²SCAN+SOC) used 64 vCPU-seconds.", "A calculation may also rest on runs that weren't added for it."]}}